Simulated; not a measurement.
{"formula": "Mg2NbPt3Sb3", "space_group": "Cc", "property": "Mössbauer parameters", "of": {"nucleus": "121Sb"}, "method": {"name": "r²SCAN", "program": "dft", "known_error": "In our tests its isomer shifts missed 16 measured ones by 0.5 mm/s on average, and its quadrupole couplings missed 83 measured ones of various elements, three of them Sb's, by 10% in the median."}, "notes": ["The parameters are for atoms at rest. Velocities are for the γ ray of 37.13 keV. The coupling is eQVzz, for the ground level's tabulated quadrupole moment Q of −543 mb (Stone, IAEA, INDC(NDS)-0833, 2021). A site's number counts its element's sites in the structure's order.", "The isomer shift is against InSb, from the density at the nucleus by a straight line that is fitted to the measured shifts of 16 sites. In our tests that line put InSb itself at +0.47 mm/s, and not at zero. How well it ranks similar crystals hasn't been tested.", "Spin–orbit coupling is left out, which can move the gradients at and beside Pt and Sb. In our tests it moved some heavy elements' by next to nothing, and Bi's in Bi₂Se₃ by over half.", "Where the asymmetry is near 1, the signs and Vzz's axis say little.", "The remaining notes are on the crystal's structure and ground state.", "With spin–orbit coupling a gap in r²SCAN is usually too narrow, so it needn't be nearer the real one than the gap without."], "caution": "The crystal's structure or ground state is in some doubt; see the notes after the results.", "structure": {"cell": {"a": 7.697, "b": 13.323, "c": 7.701, "beta": 109.51}, "sites": [["Mg", "4a", 0, 0.0833, 0], ["Mg", "4a", 0.0049, 0.2515, 0.5005], ["Nb", "4a", 0.0047, 0.417, 0.0015], ["Pt", "4a", 0.3651, 0.416, 0.1221], ["Pt", "4a", 0.3837, 0.2425, 0.6231], ["Pt", "4a", 0.3882, 0.0755, 0.1353], ["Sb", "4a", 0.243, 0.0849, 0.7547], ["Sb", "4a", 0.2557, 0.2465, 0.25], ["Sb", "4a", 0.2617, 0.412, 0.7486]], "relaxed_in": "r²SCAN", "starting_structure": "a calculated one from the Open Quantum Materials Database"}, "values": {"sites": {"Sb1": {"isomer_shift_mm_per_s": 1.88, "quadrupole_coupling_mm_per_s": -2.62, "Vzz_1e21_V_per_m2": 5.97, "asymmetry": 0.84, "Vzz_axis": "at 21° to its shortest bond (to Pt)"}, "Sb2": {"isomer_shift_mm_per_s": 1.9, "quadrupole_coupling_mm_per_s": 1.62, "Vzz_1e21_V_per_m2": -3.69, "asymmetry": 0.56, "Vzz_axis": "at 49° to its shortest bond (to Pt)"}, "Sb3": {"isomer_shift_mm_per_s": 1.92, "quadrupole_coupling_mm_per_s": -3.11, "Vzz_1e21_V_per_m2": 7.1, "asymmetry": 0.5, "Vzz_axis": "at 17° to its shortest bond (to Pt)"}}, "mean_isomer_shift_mm_per_s": 1.9}, "ground_state": {"method": "r²SCAN", "program": "dft", "energy_above_hull_meV_per_atom": 0, "magnetic_order": "none"}, "notes_on_the_results": {"notes": ["By Löwdin's projections, Sb1's valence shell holds 1.66 s and 3.89 p electrons, of which the p orbital along the axis of Vzz holds 1.27 electrons, and the two across it 1.31 each on average; Sb2's valence shell holds 1.66 s and 3.89 p electrons, of which the p orbital along the axis of Vzz holds 1.27 electrons, and the two across it 1.31 each on average; Sb3's valence shell holds 1.66 s and 3.89 p electrons, of which the p orbital along the axis of Vzz holds 1.26 electrons, and the two across it 1.32 each on average. These counts move charge from anions to cations, so they compare only between sites with like neighbours, and to about 0.03 electron. In our tests an imbalance of under 0.2 electron followed the gradient poorly. In a few test crystals an s electron was worth about −19 mm/s of shift, and a p electron +1.", "The remaining notes are on the crystal's structure and ground state.", "The ground state's band edges weren't searched for again with spin–orbit coupling, so its gap with that may be too wide.", "Without spin–orbit coupling, a narrow gap in r²SCAN of a compound of Sb, Te, Hg or Tl can be too wide as well as too narrow."]}, "run_times": {"this_property": ["r²SCAN single point with electric field gradients (18 atoms, 96 k-points): 23 s on 16 vCPUs (AMD EPYC).", "r²SCAN single point (18 atoms, 96 k-points): 29 s on 16 vCPUs (AMD EPYC).", "Together these used 14 vCPU-minutes."]}}